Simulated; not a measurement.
{"formula": "Sr3In2P4", "space_group": "C2/c", "property": "band gap", "method": {"name": "HSE06, without phonons or spin–orbit coupling, but for the values that name the coupling", "program": "dft", "known_error": "In our tests on 150 semiconductors to which it gave 1 to 4 eV, HSE06 missed the measured gap by 0.3 eV on average, and was up to about 1 eV too narrow in ionic ones."}, "notes": ["Coordinates of k are in the reciprocal axes of the conventional cell."], "caution": "The crystal's structure or ground state is in some doubt; see the notes after the results.", "structure": {"cell": {"a": 13.418, "b": 10.525, "c": 6.864, "beta": 91.31}, "sites": [["Sr", "4e", 0, 0.0992, 0.25], ["Sr", "8f", 0.1209, 0.3719, 0.9664], ["In", "8f", 0.2024, 0.1233, 0.5933], ["P", "8f", 0.1106, 0.3307, 0.4746], ["P", "8f", 0.1534, 0.0908, 0.9451]], "relaxed_in": "r²SCAN+rVV10", "starting_structure": "a calculated one from the Open Quantum Materials Database"}, "values": {"band_gap_eV": 1.82, "gap_type": "direct", "valence_top_at": "Γ", "conduction_bottom_at": "Γ", "least_direct_gap_eV": 1.82, "band_gap_with_spin_orbit_eV": 1.81}, "ground_state": {"method": "r²SCAN+rVV10", "program": "dft", "energy_above_hull_meV_per_atom": 16, "band_gap_eV": 1.48, "magnetic_order": "none"}, "notes_on_the_results": {"notes": ["The conduction bands are as low at a point near k = (0.34, 0, −0.02), to within 0.01 eV.", "The gap with spin–orbit coupling is HSE06's, less the 0.01 eV that the coupling takes from the gap in r²SCAN on this structure.", "The remaining notes are on the crystal's structure and ground state.", "The crystal lies 16 meV per atom above another structure of this formula, one from the Materials Project in space group Pnnm."]}, "run_times": {"this_property": ["HSE06 single point with band energies (18 atoms, 36 k-points, bands at 5 k-points): 26 s on 32 vCPUs (AMD EPYC).", "r²SCAN single point (18 atoms, 24 k-points): 13 s on 4 vCPUs (AMD EPYC).", "r²SCAN single point (18 atoms, 90 k-points): 10 s on 16 vCPUs (AMD EPYC).", "r²SCAN single point with band energies (18 atoms, 24 k-points, bands at 64 k-points): 12 s on 16 vCPUs (AMD EPYC).", "r²SCAN single point with band energies, 2 runs (18 atoms, 24 k-points, bands at 15 k-points): 19 s each on 4 vCPUs (AMD EPYC).", "r²SCAN+SOC single point with band energies (18 atoms, 24 k-points, with a search for the band edges over many further k-points): 18 s on 16 vCPUs (AMD EPYC).", "Together these used 28 vCPU-minutes.", "Of these, the runs added for a study of the band edges with spin–orbit coupling (methods run: r²SCAN, r²SCAN+SOC) used 14 vCPU-minutes.", "A calculation may also rest on runs that weren't added for it."]}}